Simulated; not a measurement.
{"formula": "Mg3In2Sn3", "space_group": "C2", "property": "optical response and colour of a metal", "method": {"name": "r²SCAN", "program": "dft", "known_error": "In our tests on 21 metals, its reflectance near 633 nm missed the measured one by 4 percentage points in the median, but by 19 to 28 in copper, TiN and AuAl₂, and in an earlier test by 38 in VN."}, "notes": ["The spectrum is that of independent particles, without local fields or spin–orbit coupling. The free electrons' damping isn't calculated, but taken as 0.1 eV. The transitions between bands are smeared by 0.1 eV, and their lifetimes, which would smooth peaks and dips, are left out.", "A reflectance is a flat surface's at normal incidence, and the colour is that of its mirror reflection in daylight. They and ε are means over polarisations. The film is free-standing and has that mean ε, and the sunlight is AM1.5G. The sphere is far smaller than the wavelength, and a value for a range is a mean over photon energy.", "The lowest plasmon is taken as the first energy at which ε₁ rises through zero with an ε₂ under 2, or under 5 if that zero is sharp. The strongest peak of energy loss can lie far higher. Over 8 eV ε₁ often grazes zero, so the plasmon can be many eV wide, and another zero could have counted. Its energy hasn't been tested against measurement.", "The remaining notes are on the crystal's structure and ground state.", "r²SCAN puts grey tin, the reference for Sn, about 0.1 eV per atom too far below white tin, the metal (against the real difference in Mehl et al., arXiv:2010.07168). So a metal's formation energy can be about 0.1 eV too high for each Sn atom, as our fit to measured intermetallics also finds, with a wide scatter. That changes its energy above the hull only where elemental Sn is a competing phase."], "structure": {"cell": {"a": 7.181, "b": 9.631, "c": 5.825, "beta": 96.78}, "sites": [["Mg", "2a", 0, 0, 0], ["Mg", "4c", 0.1726, 0.3009, 0.199], ["In", "4c", 0.2345, 0.1981, 0.7074], ["Sn", "2b", 0, 0.9217, 0.5], ["Sn", "4c", 0.1071, 0.5291, 0.7718]], "relaxed_in": "r²SCAN", "starting_structure": "a calculated one from the Alexandria database"}, "values": {"unscreened_plasma_energy_of_free_electrons_eV": 5.75, "least_unscreened_plasma_energy_over_polarisations_eV": 4.75, "polarisation_of_plasmon_and_onset": "in the direction in which the crystal conducts best", "lowest_plasmon_eV": 12.27, "interband_onset_eV": null, "reflectance_percent": {"450 nm": 81, "550 nm": 80, "633 nm": 81, "650 nm": 81}, "permittivity_at_633_nm": {"ε1": -31, "ε2": 27}, "interband_ε2": {"0.5 eV": 161, "0.75 eV": 123, "1 eV": 85, "1.25 eV": 63, "1.5 eV": 44, "2 eV": 25, "3 eV": 9.2, "5 eV": 1.9}, "plasmonic_quality_−ε1/ε2_at_633_nm": 1.1, "colour_CIELAB": {"L*": 92, "a*": 0, "b*": 0, "C*": 1}, "sunlight_absorbed_by_an_opaque_piece_percent": 19, "daylight_through_a_10_nm_film_percent": 13, "width_of_hyperbolic_range_eV": 0.0, "absorption_of_a_small_sphere_in_water_um2_per_um3": {"400 to 700 nm": 6.6, "700 to 1350 nm": 1.8}, "mean_interband_ε2_from_800_to_2500_nm": 91}, "ground_state": {"method": "r²SCAN", "program": "dft", "energy_above_hull_meV_per_atom": 149, "magnetic_order": "none"}, "notes_on_the_results": {"notes": ["The free electrons' plasma energy is 5.75 eV (6.4 along b, 6.0 at 7° from c and 4.8 nearly perpendicular to the bc plane). The plasmon is given for light polarised in the direction in which the crystal conducts best. With the transitions between bands, the lowest plasmon lies at 12.27 eV, where that polarisation's ε₁ rises through zero and ε₂, with the free electrons' part, is 0.14.", "For light polarised in the direction in which the crystal conducts best, the ε₂ of the transitions between bands is already over 1 at 0.3 eV, the lowest energy that is looked at, so no onset is given. A clear window, in which it stays under 1 just above the plasmon, is looked for only where the plasmon lies under 5 eV.", "At 633 nm, depending on the polarisation, the reflectance runs from 76 to 84%, a contrast of 8 points.", "The absorption of a small sphere of it in water has no strong, clear peak between 0.5 and 5 eV, but rises to 95 μm² per μm³ by 5 eV. The sphere's plasmon needs ε₁ near −3.5 and a small ε₂.", "The remaining notes are on the crystal's structure and ground state.", "Another structure of this formula, one from Alexandria in space group Immm, lies 52 meV per atom below the crystal."]}, "run_times": {"this_property": ["r²SCAN single point with independent-particle optics (8 atoms, 336 k-points, 168-point k-mesh for the optics, 107 bands, k·p interpolation between the k-points): 5.7 min on 4 vCPUs (Intel Xeon)."]}}